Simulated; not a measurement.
{"formula": "Li3AmAs2", "space_group": "P-3m1", "property": "Bader charges", "method": {"name": "r²SCAN, with Bader's analysis of the density", "program": "our DFT code", "known_error": "In our tests on over 100 crystals, our DFT code's and VASP's mean charges of an element differed by 0.01 e in the median, and by about 0.3 e at most, in perchlorates, where our DFT code's match a calculation with all the electrons."}, "notes": ["A Bader charge is not an oxidation state: in a salt it's usually smaller, and in an alloy it also counts how the atoms share the space.", "Our own script averages the atoms' charges, and gives any maximum of the density on a bond between two like atoms of a non-metal or metalloid to those atoms.", "Electrons between the atoms, as in an electride, count as an atom's unless the density has a maximum there.", "The values leave out spin–orbit coupling.", "The remaining notes are on the crystal's structure and ground state.", "Nearly all the compounds of Am from which the hull is built are copies of like elements' compounds, so a missing competing phase is likelier than usual.", "A partly filled 5f shell has several states in r²SCAN, and a calculation can end in one that is up to 0.1 eV per atom above the lowest, with another gap and another ranking of the magnetic orders. In our tests, r²SCAN's volumes for metals with moments on americium ran from 4 to 15% too large. In our tests against measurement, r²SCAN bound trivalent americium too weakly, by about 0.8 eV for each Am atom, and tetravalent by 0.4. So it can make americium divalent where it really isn't.", "The ground state's moments on americium are the spins alone, without the orbital moments that spin–orbit coupling brings. In trivalent americium, the usual kind, the orbital moment cancels the spin, so americium may really have no moment.", "DFT can miss strong correlation in the 5f bands of americium, so the real states at the Fermi level may be quite different.", "r²SCAN can give a metal moments that are too large, or that the real one lacks, and can choose the wrong order."], "structure": {"cell": {"a": 4.285, "c": 6.864}, "sites": [["Li", "1a", 0, 0, 0], ["Li", "2d", "1/3", "2/3", 0.1454], ["Am", "1b", 0, 0, 0.5], ["As", "2d", "1/3", "2/3", 0.754]], "relaxed_in": "r²SCAN", "starting_structure": "a guess, made by putting other elements into another crystal's structure, with its cell estimated from like compounds, by learned potentials and a fit to DFT's volumes"}, "values": {"mean_charges_e": {"Li": 0.85, "Am": 1.4, "As": -1.98}, "mean_basin_volumes_Å3": {"Li": 3.6, "Am": 22.4, "As": 38.0}}, "ground_state": {"method": "r²SCAN", "program": "our DFT code", "energy_above_hull_meV_per_atom": 0, "magnetic_order": "antiferromagnetic"}, "run_times": {"this_property": ["Our DFT code, r²SCAN single point with Bader charges (12 atoms, 588 k-points, spin-polarised): 27 s on 16 vCPUs (Intel Xeon)."]}}